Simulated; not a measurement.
{"formula": "Pb3SeS2", "space_group": "C2/c", "property": "refractive index and optical absorption", "method": {"name": "r²SCAN with spin–orbit coupling, by independent particles, with the shift that would give HSE06's gap without the coupling, and without excitons, local fields or phonons", "program": "dft"}, "notes": ["Optical spectrum by independent particles, in the DFT code with r²SCAN and spin–orbit coupling, on the structure that r²SCAN+rVV10 relaxed, without excitons, local fields or phonons. Each transition is smeared by 0.1 eV, which limits how well an onset is placed.", "The remaining notes are on the crystal's structure and ground state.", "The ground state's two gaps alone don't show whether spin–orbit coupling has inverted the bands.", "Without spin–orbit coupling, the gap in r²SCAN+rVV10 of a compound of Pb, Bi or Po can be far wider than the real one, as it is in PbTe and Bi₂Te₃.", "With spin–orbit coupling a gap in r²SCAN+rVV10 is usually too narrow, unless the bands are inverted, so it needn't be nearer the real one than the gap without."], "caution": "Some of these results are doubtful; see the notes after them.", "values": {"refractive_index_at_589_nm": null, "onset_of_direct_absorption_at_1_per_μm_eV": null}, "structure": {"cell": {"a": 7.354, "b": 12.762, "c": 7.359, "beta": 109.51}, "sites": [["Pb", "4c", 0.25, 0.25, 0], ["Pb", "8f", 0.2411, 0.0866, 0.5015], ["Se", "4e", 0, 0.5805, 0.25], ["S", "4e", 0, 0.2538, 0.25], ["S", "4e", 0, 0.9154, 0.25]], "relaxed_in": "r²SCAN+rVV10", "starting_structure": "a calculated one from the Alexandria database"}, "ground_state": {"method": "r²SCAN+rVV10", "program": "dft", "energy_above_hull_meV_per_atom": 6, "magnetic_order": "none"}, "notes_on_the_results": {"notes": ["Since the unshifted direct gap with the coupling is so narrow, none of the figures in these notes is given as a value.", "Every transition is moved up by 0.16 eV, which without the coupling would make the least direct gap 0.78 eV, as in HSE06. The coupling narrows r²SCAN's least direct gap by 0.51 eV, to 0.12 eV, which the shift makes 0.27 eV. It narrows r²SCAN's band gap by 0.51 eV, and the same change turns the 0.77 eV in HSE06 into 0.26 eV.", "Averaged over polarisations, absorption reaches 1 per μm (10⁴ cm⁻¹) at 0.27 eV, which is 0.01 eV above the band gap of 0.26 eV, and 10 per μm at 0.27 eV. At 589 nm (2.10 eV) it is 36 per μm.", "Up to 7 eV, the mean ε₂, smoothed by 0.1 eV, has a peak of 31 at 3.0 eV.", "With the ions held, the mean permittivity is 42.03 in the static limit, for a long-wave index of 6.48 and a birefringence of 0.056. At 589 nm the mean refractive index is 4.67 (4.50 at 27° from a, 4.71 along b and 4.79 at 47° from c), with a birefringence of 0.287. That photon's energy lies above the direct gap, so the index there is the real part of a complex one, and can change fast with the wavelength. The mean index rises by 0.0467 from 656 to 486 nm, for an Abbe number of 78.5, which doesn't count, since the crystal absorbs at or near those wavelengths.", "Sunlight (AM1.5G) offers 69.0 mA/cm² above the band gap of 0.26 eV, of which a film 500 nm thick on a mirror, with no reflection at its front, absorbs 63.9. With only the radiative loss of a perfect absorber with that gap, the film's efficiency would be 3.2%.", "Without the coupling, by the same functional and shift, absorption would reach 1 per μm at 1.11 eV, which is 0.34 eV above its band gap of 0.77 eV; at 589 nm the absorption would be 16 per μm and the index 4.70; the film's efficiency would be 20.7%.", "The shift exceeds the unshifted direct gap with the coupling, so the strength of the absorption near the edge is uncertain. With the coupling the unshifted direct gap is under 0.15 eV. In this sum one k-point at so narrow a gap stands for its whole cell of the mesh, or is missed, so the absorption near the edge and the permittivity can be out several times over."], "on_the_method": {"known_error": "Our tests don't cover a spectrum that fails its checks."}}, "run_times": {"this_property": ["r²SCAN single point, 2 runs (12 atoms): 5 s (3×3×3 k-mesh) and 22 s (5×5×5 k-mesh) on 4 vCPUs.", "r²SCAN single point with band energies, 2 runs (12 atoms, 80 k-points): 8 s (bands at 32 k-points) and 14 s (bands at 129 k-points) on 16 vCPUs (AMD EPYC).", "HSE06 single point with band energies (12 atoms, 60 k-points, bands at 3 k-points): 28 s on 16 vCPUs (AMD EPYC).", "r²SCAN+SOC single point with band energies (12 atoms, 60 k-points, with a search for the band edges over many further k-points): 17 s on 16 vCPUs (AMD EPYC).", "r²SCAN+SOC ground state and band symmetries (12 atoms, 4×4×4 k-mesh): 59 s on 16 vCPUs (AMD EPYC).", "r²SCAN+SOC single point with independent-particle optics (12 atoms, 108 k-points, 864-point k-mesh for the optics, 258 bands): 7.4 min on 16 vCPUs (AMD EPYC).", "r²SCAN single point with independent-particle optics (12 atoms, 108 k-points, 864-point k-mesh for the optics, 129 bands): 50 s on 16 vCPUs (AMD EPYC).", "r²SCAN single point with independent-particle optics (12 atoms, 108 k-points, 129 bands, k·p interpolation between the k-points): 97 s on 4 vCPUs (Intel Xeon).", "Together these used 2.9 vCPU-hours."]}}